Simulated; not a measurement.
{"formula": "InGa2Sb3", "space_group": "Cc", "property": "point defect", "of": {"defect": "Ni on Ga's site", "site": ["Ga", "4a", 0.0002, 0.4168, -0.0002]}, "method": {"name": "r²SCAN+rVV10 supercell at one k-point, searched from several starting structures in PBEsol, corrected for its size, and set against HSE06's band edges", "program": "VASP 6.6.1, with our DFT code for the band edges and the permittivity, and pydefect 0.10.1 for the correction", "known_error": "Twenty-nine levels of Ti to Cu, nearly all in tetrahedral semiconductors, were 0.2 eV from measured ones on average, but both in gaps of over 3.5 eV were 0.8 too high; formation energies were 0.5 eV off for Schottky and Frenkel pairs, nearly all in halides, and a like calculation of neutral oxygen vacancies was 0.8 eV off."}, "notes": ["Charges from +1 to −3 were calculated, in a supercell of 48 atoms whose images lie 11.7 Å apart. There, at one mean-value k-point, away from Γ, VASP relaxed 24 defect structures with PBEsol, and then, with r²SCAN+rVV10, the best at each charge that the defect held. A relaxation stops, often at its first step in the second functional, once it is predicted to gain under 4 meV more in the first or 8 meV in the second, and that gain is counted. One that runs out of steps may have up to 50 meV left. The size correction (after Kumagai and Oba) uses a static permittivity of 14.4 to 15.1 by axis, from our DFT code's perturbation theory with r²SCAN. That functional gives this crystal a direct gap of only 0.32 eV, so the permittivity is a rough one, from a coarse k-mesh that avoids the points of high symmetry. Of two sites it is on the one that is lowest at a charge of −1, by 0.12 eV in PBEsol. Its other charges were started only there, and on another site its levels may differ.", "Where Ni has a partly filled d or f shell, its levels are less sure, since r²SCAN misplaces such a shell.", "Only the nearest neighbours are listed, so longer bonds may be left out.", "The remaining notes are on the crystal's structure and ground state.", "The ground state's two gaps alone don't show whether spin–orbit coupling has inverted the bands.", "With spin–orbit coupling a gap in r²SCAN+rVV10 is usually too narrow, unless the bands are inverted, so it needn't be nearer the real one than the gap without."], "caution": "Some of these results are doubtful; see the notes after them.", "values": {"host_band_gap_eV": 0.64, "stable_charges": [0, -1], "transition_levels": [{"charges": "0/-1", "above_valence_band_eV": 0.11, "below_conduction_band_eV": 0.53}], "formation_energy_with_fermi_level_at_valence_band_top_eV": {"0": 1.52, "-1": 1.64, "-2": 2.33, "-3": 3.48}, "formation_energy_with_fermi_level_in_mid_gap_eV": 1.31, "growth_for_these_energies": {"favours_the_defect": "most", "chemical_potentials_from_elements_at_0_K_eV": {"Ni": -0.53, "Ga": -0.37}, "in_equilibrium_with": ["the phases into which the crystal would decompose, in its place", "solid GaSb from the Materials Project", "solid Ni₂Ga₃ from the Materials Project", "solid NiSb₂ from the Materials Project"]}, "unpaired_electrons": {"0": 1, "-1": 2}}, "structure": {"cell": {"a": 7.64, "b": 13.249, "c": 7.629, "beta": 109.3}, "sites": [["In", "4a", 0, 0.0855, 0], ["Ga", "4a", 0.0002, 0.4168, -0.0002], ["Ga", "4a", 0.4995, 0.246, 0.9993], ["Sb", "4a", 0.3652, 0.4079, 0.1119], ["Sb", "4a", 0.3684, 0.2412, 0.6294], ["Sb", "4a", 0.3898, 0.0817, 0.1312]], "relaxed_in": "r²SCAN+rVV10", "starting_structure": "a calculated one from the Alexandria database"}, "ground_state": {"method": "r²SCAN+rVV10", "program": "our DFT code", "energy_above_hull_meV_per_atom": 7, "magnetic_order": "none"}, "notes_on_the_results": {"notes": ["Aligned by the mean electrostatic potential, HSE06's valence-band top lies 0.14 eV below r²SCAN+rVV10's, and its conduction-band bottom 0.20 eV above r²SCAN+rVV10's, whose gap is 0.31 eV with the supercell's settings. These values leave out spin–orbit coupling, which narrows the ground state's gap by 0.22 eV. Unless it is said below, a deep level stays put while those edges move, so its depth changes by that edge's shift.", "At a charge of 0 the hole has a wide orbital made of the band's own states, so that hole's energy is counted from the valence-band top, and moves with it from r²SCAN to HSE06.", "At a charge of −1, with two unpaired electrons and 58% of the atoms' spin on one Ni, it has 4 Sb at 2.47 Å, where Ga had 4 Sb at 2.65 Å. At a charge of 0, with one unpaired electron and 71% of the atoms' spin on one Ni, it has 4 Sb at 2.44 to 2.47 Å, where Ga had 4 Sb at 2.65 Å.", "These energies put the crystal 7 meV per atom above its competing phases of other formulas, which is within the functional's error, so it is taken as level with them, which narrows the chemical potentials' range or fixes them.", "With the Fermi level at the valence-band top, the formation energy is 1.62 eV at a charge of +1. By these runs that charge is never stable, and in a larger cell the defect may not keep it.", "The remaining notes are on the crystal's structure and ground state.", "In r²SCAN+rVV10, a gap as narrow as this crystal's is often half the real one, or less."]}, "run_times": {"this_property": ["Our DFT code, r²SCAN single point, 2 runs (12 atoms): 6 s (3×3×3 k-mesh) and 38 s (5×5×5 k-mesh) on 4 vCPUs.", "Our DFT code, r²SCAN single point with band energies, 4 runs (12 atoms, 4×4×4 k-mesh): from 13 s (bands at 4 k-points) to 68 s (bands at 94 k-points) on 4 vCPUs, summing to 1.9 min.", "Our DFT code, HSE06 single point with band energies (12 atoms, 36 k-points, bands at 1 k-point): 3.6 min on 16 vCPUs (Intel Xeon).", "Our DFT code, r²SCAN DFPT permittivity and Born charges with their ground state (12 atoms, 3×3×3 k-mesh): 8.5 min on 4 vCPUs (AMD EPYC 9R45).", "Our DFT code, r²SCAN DFPT Γ-point phonons with their ground state (12 atoms, 3×3×3 k-mesh): 3.0 min on one H100 GPU.", "pydefect, finite-size charge corrections, 26 runs: 2 to 3 s each on 4 vCPUs (AMD EPYC), summing to 66 s.", "Its runs, timed or not, include those on the perfect crystal, and any on an element, but not those behind its hull of competing phases."]}}